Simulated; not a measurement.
{"formula": "Tl2VBr6", "space_group": "C2/m", "property": "effective masses", "method": {"name": "r²SCAN+U+rVV10 without spin–orbit coupling or phonons, as the bare bands' conductivity masses, averaged over each edge's carriers at 300 K", "program": "The DFT code and BoltzTraP2 26.3.1"}, "notes": ["A carrier's mass is the harmonic mean over directions.", "The distance to the next band is the least at one k-point, among the states within 0.1 eV of the edge.", "A density-of-states mass is that of one band with both spins which would hold as many carriers.", "Spin–orbit coupling on its heavy atoms can change the masses markedly.", "The moments are held in their order, which a real crystal may have lost at 300 K. Another order, even of nearly the same energy, can halve or double a heavy mass.", "The calculated cell is nearly 2 copies of a smaller one. That folds the bands, so the next band can be the same one, brought from another wavevector.", "These masses can depend strongly on the U, and with the same U two codes differed by a quarter in one of our tests. Real carriers in such a crystal may hop as small polarons, which are left out.", "The remaining notes are on the crystal's structure and ground state.", "The crystal's structure is within 0.1 Å of space group I4/m.", "In our tests on five chlorides and bromides, the gap in r²SCAN with a U was up to 1.5 eV too narrow.", "r²SCAN+U+rVV10 can choose the wrong magnetic order, or give one to a crystal that really has none.", "A U can give moments to a compound with one d electron that really has none, as it does the metal SrVO₃, and VO₂, whose ions really pair.", "With a U, an order of the d orbitals can distort a crystal far more than it really does."], "caution": "Some of these results are doubtful; see the notes after them.", "values": {"electron_mass_mₑ": 1.4, "electron_masses_by_direction_mₑ": {"at 8° from c": 1.1, "at 8° from the normal to the bc plane": 1.1, "along b": 4.2}, "electron_density_of_states_mass_mₑ": 0.92, "effective_density_of_conduction_states_at_300_K_per_cm3": 2.2e+19, "distance_to_the_next_conduction_band_of_its_spin_eV": 0.08, "distance_to_the_conduction_bottom_of_the_other_spin_eV": 1.0, "hole_mass_mₑ": 4.5, "hole_masses_by_direction_mₑ": {"along b": 2.6, "at 12° from [101]": 5.5, "at 12° from [10−1]": 8.7}, "hole_density_of_states_mass_mₑ": 5.1, "effective_density_of_valence_states_at_300_K_per_cm3": 2.9e+20, "distance_to_the_next_valence_band_of_its_spin_eV": 0.0, "distance_to_the_valence_top_of_the_other_spin_eV": 0.04}, "structure": {"cell": {"a": 9.917, "b": 10.752, "c": 9.853, "beta": 90.04}, "sites": [["Tl", "8j", 0.2488, 0.2505, 0.2506], ["V", "2a", 0, 0, 0], ["V", "2d", 0, 0.5, 0.5], ["Br", "4g", 0, 0.234, 0], ["Br", "4h", 0, 0.2661, 0.5], ["Br", "4i", 0.0418, 0, 0.7539], ["Br", "4i", 0.2447, 0, 0.044], ["Br", "4i", 0.2547, 0, 0.4591], ["Br", "4i", 0.4577, 0, 0.7461]], "relaxed_in": "r²SCAN+U+rVV10 (U = 1 eV on V)", "starting_structure": "a calculated one from the Alexandria database"}, "ground_state": {"method": "r²SCAN+U+rVV10", "program": "dft", "energy_above_hull_meV_per_atom": 17, "magnetic_order": "ferromagnetic", "kind_of_order_is_decided_in_this_method": false}, "notes_on_the_results": {"notes": ["The gap of these bands, 0.61 eV, is well under HSE06's, 1.38, but HSE06 can overstate the gaps of such compounds, so either may be the nearer.", "The remaining notes are on the crystal's structure and ground state.", "The crystal's relaxation began in space group P2_1/c with 18 atoms in the primitive cell, and didn't keep that symmetry.", "The magnetic order is undecided, since the lowest states are too close to rank with confidence.", "The gap depends on the order: in r²SCAN+U+rVV10 and on the same k-points, another state, with opposed spins and no net moment, has a gap that is 0.20 eV wider."], "on_the_method": {"known_error": "We have no test on magnets or on bands as narrow as its holes', whose masses depend strongly on the functional and the U, and whose real carriers often hop as small polarons."}}, "run_times": {"this_property": ["r²SCAN+U+rVV10 single point with band energies, 7 runs (18 atoms, 80 k-points, spin-polarised): from 27 s (bands at 56 k-points) to 92 s (bands at 320 k-points) on 16 vCPUs, summing to 6.9 min.", "BoltzTraP2, band interpolation and Boltzmann transport (18 atoms, 19 bands, 621 irreducible k-points): 29 s on 4 vCPUs (Intel Xeon).", "Together these used 1.9 vCPU-hours."]}}